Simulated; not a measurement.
{"formula": "Mg3Ag2Au4", "space_group": "C2/c", "property": "Mössbauer parameters", "of": {"nucleus": "197Au"}, "method": {"name": "r²SCAN", "program": "dft", "known_error": "Those of linear gold(I) were 11 to 38% too small, and those of square-planar gold(III) up to 1.9 mm/s off, most of all where the measured one is near zero."}, "notes": ["Spin–orbit coupling is left out, which can move the gradients at and beside Au. In our tests it moved some heavy elements' by next to nothing, and Bi's in Bi₂Se₃ by over half.", "The line was fitted to shifts from −1.47 to +2.45 mm/s, so one outside that range may be further off."], "values": {"sites": {"Au1": {"isomer_shift_mm_per_s": null, "quadrupole_splitting_mm_per_s": 1.27, "Vzz_1e21_V_per_m2": 11.5, "asymmetry": 0.5, "Vzz_axis": "towards a neighbouring Mg"}, "Au2": {"isomer_shift_mm_per_s": null, "quadrupole_splitting_mm_per_s": -1.5, "Vzz_1e21_V_per_m2": -13.2, "asymmetry": 0.66, "Vzz_axis": "at 86° to its shortest bond (to Mg)"}}}, "structure": {"cell": {"a": 13.261, "b": 9.679, "c": 4.988, "beta": 99.11}, "sites": [["Mg", "4e", 0, 0.131, 0.25], ["Mg", "8f", 0.1638, 0.3791, 0.0873], ["Ag", "8f", 0.1114, 0.1189, 0.7988], ["Au", "8f", 0.0545, 0.3706, 0.5293], ["Au", "8f", 0.2239, 0.1286, 0.3455]], "relaxed_in": "r²SCAN", "starting_structure": "a calculated one from the Alexandria database"}, "ground_state": {"method": "r²SCAN", "program": "dft", "energy_above_hull_meV_per_atom": 57, "magnetic_order": "none"}, "notes_on_the_results": {"notes": ["The parameters are for atoms at rest. Velocities are for the γ ray of 77.3 keV. The splitting has the sign of eQVzz, for the ground level's tabulated quadrupole moment Q of +547 mb (Stone, IAEA, INDC(NDS)-0833, 2021). A site's number counts its element's sites in the structure's order.", "At Au1 the isomer shift comes out as +2.63 mm/s.", "At Au2 the isomer shift comes out as +2.85 mm/s.", "By Löwdin's projections in the DFT code, Au1's d orbitals hold 9.81 electrons, and dxy + dx²−y² − (dxz + dyz)/2 − dz² is 0.00, with z along the axis of Vzz; Au2's d orbitals hold 9.82 electrons, and dxy + dx²−y² − (dxz + dyz)/2 − dz² is +0.01, with z along the axis of Vzz. These counts move charge from anions to cations, so they compare only between sites with like neighbours, and to about 0.03 electron. A positive imbalance makes Vzz more positive, but uneven p orbitals, which aren't counted, often outweigh it.", "The isomer shift is against a source in Pt, from the density at the nucleus by a straight line that is fitted to the measured shifts of 12 sites. It misses those by nearly a fifth of their range, so the shift isn't given as a value."]}, "run_times": {"this_property": ["r²SCAN single point with electric field gradients (18 atoms, 640 k-points): 1.8 min on 16 vCPUs (Intel Xeon).", "r²SCAN single point with electric field gradients on a coarser k-mesh as a check (18 atoms, 288 k-points): 3.6 min on 4 vCPUs (Intel Xeon).", "r²SCAN single point (18 atoms, 288 k-points): 38 s on 16 vCPUs (Intel Xeon).", "Together these used 54 vCPU-minutes."]}}